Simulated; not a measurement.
{"formula": "Ba2Ga5Al3", "space_group": "P-4m2", "property": "electric field gradients and quadrupole couplings", "method": {"name": "r²SCAN", "program": "dft", "known_error": "In our tests on 74 crystals, 83 quadrupole couplings of various elements lay typically 10% from the measured ones, and within 25% four times in five, though small ones can be far off."}, "notes": ["The gradients are for atoms at rest. Vzz is the tensor's principal value of largest size. A coupling is the size of eQVzz/h, for the isotope's tabulated quadrupole moment Q (Stone, IAEA, INDC(NDS)-0833, 2021). A site's number counts its element's sites in the structure's order."], "caution": "Some of these results are doubtful; see the notes after them.", "structure": {"cell": {"a": 4.563, "c": 10.953}, "sites": [["Ba", "2g", 0, 0.5, 0.2446], ["Ga", "1a", 0, 0, 0], ["Ga", "1b", 0.5, 0.5, 0], ["Ga", "1c", 0.5, 0.5, 0.5], ["Ga", "2g", 0, 0.5, 0.872], ["Al", "1d", 0, 0, 0.5], ["Al", "2g", 0, 0.5, 0.6315]], "relaxed_in": "r²SCAN", "starting_structure": "a calculated one from the Alexandria database"}, "values": {"sites": {"Ba": {"Vzz_1e21_V_per_m2": 3.38, "asymmetry": 0.24, "isotope": "137Ba", "quadrupole_coupling_size_MHz": 19.3, "highest_NQR_line_MHz": 9.74}, "Ga1": {"Vzz_1e21_V_per_m2": -6.2, "asymmetry": 0.0, "isotope": "69Ga", "quadrupole_coupling_size_MHz": 25.6, "highest_NQR_line_MHz": 12.8}, "Ga2": {"Vzz_1e21_V_per_m2": -6.01, "asymmetry": 0.0, "isotope": "69Ga", "quadrupole_coupling_size_MHz": 24.9, "highest_NQR_line_MHz": 12.4}, "Ga3": {"Vzz_1e21_V_per_m2": -6.86, "asymmetry": 0.0, "isotope": "69Ga", "quadrupole_coupling_size_MHz": 28.4, "highest_NQR_line_MHz": 14.2}, "Ga4": {"Vzz_1e21_V_per_m2": -2.07, "asymmetry": 0.05, "isotope": "69Ga", "quadrupole_coupling_size_MHz": 8.54, "highest_NQR_line_MHz": 4.27}, "Al1": {"Vzz_1e21_V_per_m2": -2.49, "asymmetry": 0.0, "Vzz_axis": "along c", "isotope": "27Al", "quadrupole_coupling_size_MHz": 8.82, "highest_NQR_line_MHz": 2.65}, "Al2": {"Vzz_1e21_V_per_m2": 0.89, "asymmetry": 0.42, "Vzz_axis": "at right angles to c", "isotope": "27Al", "quadrupole_coupling_size_MHz": 3.17, "highest_NQR_line_MHz": 0.92}}}, "ground_state": {"method": "r²SCAN", "program": "dft", "energy_above_hull_meV_per_atom": 34, "magnetic_order": "none"}, "notes_on_the_results": {"notes": ["By Löwdin's projections, Al1's p orbital along the axis of Vzz holds 0.79 electrons, and the two across it 0.62 each on average; Al2's p orbital along the axis of Vzz holds 0.68 electrons, and the two across it 0.72 each on average. These counts move charge from anions to cations, so they compare only between sites with like neighbours, and to about 0.03 electron. In our tests an imbalance of under 0.2 electron followed the gradient poorly.", "At Ba, Ga1, Ga2, Ga3 and Ga4, a coarser mesh of k-points may change the gradient by up to a quarter, or by 0.04 × 10²¹ V/m² where it is small.", "The remaining notes are on the crystal's structure and ground state.", "Another structure of this formula, one from Alexandria in space group Ibam, lies 17 meV per atom below the crystal."]}, "run_times": {"this_property": ["r²SCAN single point with electric field gradients (10 atoms, 1,690 k-points): 15 s on 16 vCPUs (AMD EPYC).", "r²SCAN single point with electric field gradients (10 atoms, 784 k-points): 27 s on 4 vCPUs (AMD EPYC).", "r²SCAN single point (10 atoms, 384 k-points): 24 s on 4 vCPUs (AMD EPYC).", "Together these used 7.4 vCPU-minutes."]}}